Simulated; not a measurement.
{"formula": "K2VBr5", "space_group": "C2", "property": "refractive index and optical absorption", "method": {"name": "r²SCAN+U+rVV10 by independent particles, moved to HSE06's gap, without excitons, local fields, phonons or spin–orbit coupling", "program": "dft", "known_error": "We have no test on magnets, and in our tests on 54 other crystals with direct gaps over 1.2 eV, it missed the refractive index measured below the gap by 3% on average."}, "notes": ["In a magnet one shift for all transitions is crude, and those within an ion's own shell, which colour many such crystals, are missing.", "The onsets share the error of HSE06's gap. In our tests on 44 magnetic insulators of 3d metals, HSE06 missed the measured gap, mostly an edge of absorption, by 0.7 eV on average, and was usually too wide.", "The remaining notes are on the crystal's structure and ground state.", "In our tests on five chlorides and bromides, the gap in r²SCAN with a U was up to 1.5 eV too narrow.", "r²SCAN+U+rVV10 can choose the wrong magnetic order, or give one to a crystal that really has none."], "caution": "Some of these results are doubtful; see the notes after them.", "values": {"refractive_index_at_long_wavelengths": 1.72, "electronic_permittivity": 2.97, "refractive_index_at_589_nm": 1.77, "refractive_index_at_589_nm_by_polarisation": {"perpendicular to the bc plane": 1.74, "along b": 1.78, "along c": 1.78}, "birefringence_at_long_wavelengths": 0.033, "birefringence_at_589_nm": 0.043, "abbe_number": 20, "onset_of_direct_absorption_at_1_per_μm_eV": 3.17, "onset_above_band_gap_eV": 0.05, "onset_of_direct_absorption_at_10_per_μm_eV": 4.08, "direct_absorption_at_589_nm_per_μm": 0, "efficiency_of_an_ideal_solar_cell_0.5_μm_thick_by_direct_absorption_percent": 1.3}, "structure": {"cell": {"a": 13.434, "b": 6.688, "c": 7.529, "beta": 122.8}, "sites": [["K", "4c", 0.2285, 0, 0.7453], ["V", "2a", 0, -0.0088, 0], ["Br", "2a", 0, 0.3509, 0], ["Br", "4c", 0.014, 0.8065, 0.2866], ["Br", "4c", 0.2304, -0.0062, 0.1992]], "relaxed_in": "r²SCAN+U+rVV10 (U = 1 eV on V)", "starting_structure": "a calculated one from the Alexandria database"}, "ground_state": {"method": "r²SCAN+U+rVV10", "program": "dft", "energy_above_hull_meV_per_atom": 64, "magnetic_order": "antiferromagnetic"}, "notes_on_the_results": {"notes": ["Every transition is moved up by 1.28 eV, which makes the least direct gap 3.17 eV, as in HSE06. The band gap in HSE06 is 3.13 eV, and without phonons nothing is absorbed between the two.", "The transition across r²SCAN+U+rVV10's least direct gap is weak: its Kane energy 2|p|²/m is 0.02 eV, as a mean over polarisations. No transition at that point up to 3.0 eV higher has a mean Kane energy of 1 eV.", "Some polarisation reaches 1 per μm at 3.17 eV, but from 3.37 to 3.74 eV none does, and only at 3.83 eV do they all. The first polarisation lies perpendicular to the bc plane and the last along b, 90° apart. In between, the strongest absorption falls back to 0.00 per μm, at 3.56 eV.", "Up to 10 eV, the mean ε₂, smoothed by 0.1 eV, has peaks of 1.4 at 4.2 eV, 2.4 at 6.3 eV and 1.9 at 8.0 eV.", "Sunlight (AM1.5G) offers 1.3 mA/cm² above the band gap of 3.13 eV, of which a film 500 nm thick on a mirror, with no reflection at its front, absorbs 0.5. With only the radiative loss of a perfect absorber with that gap, a film's efficiency would be 1.3%.", "A weaker band lies below the main absorption, and the onset at 1 per μm may be either's."]}, "run_times": {"this_property": ["HSE06 single point with band energies (16 atoms, 15 k-points, bands at 6 k-points, spin-polarised): 67 s on 16 vCPUs (Intel Xeon).", "r²SCAN+U+rVV10 single point with independent-particle optics (16 atoms, 72 k-points, 36-point k-mesh for the optics, 173 bands, k·p interpolation between the k-points, spin-polarised): 41 s on 16 vCPUs (AMD EPYC).", "r²SCAN+U+rVV10 single point with independent-particle optics (16 atoms, 72 k-points, 1 k-point for the optics, 43 empty bands, spin-polarised): 42 s on 16 vCPUs (AMD EPYC).", "Together these used 40 vCPU-minutes."]}}